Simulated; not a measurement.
{"formula": "GdIr2B2", "space_group": "Fddd", "property": "plasma frequency and Fermi velocity", "method": {"name": "r²SCAN", "program": "The DFT code and BoltzTraP2 26.3.1", "known_error": "In our tests on 28 metals, its plasma frequencies missed the measured ones by 13% in the median and were mostly too high, most of all in the magnets Fe and FeSn, at 1.7 and 2.6 times the measured."}, "notes": ["BoltzTraP2 interpolated the bands from 636 irreducible k-points. The sums over the Fermi surface are at 300 K, without spin–orbit coupling. The plasma frequency is Drude's, unscreened. All electrons are taken to have one mean free path λ, which isn't calculated. Correlations that make electrons heavier are left out.", "These are the figures of the magnetic order that is given, and can change much with that order.", "The remaining notes are on the crystal's structure and ground state.", "r²SCAN can choose the wrong magnetic order in a metal."], "structure": {"origin_choice": 2, "cell": {"a": 5.892, "b": 9.313, "c": 10.707}, "sites": [["Gd", "8a", 0.125, 0.125, 0.125], ["Ir", "16g", 0.125, 0.125, 0.4964], ["B", "16f", 0.125, 0.4449, 0.125]], "relaxed_in": "r²SCAN", "starting_structure": "a measured one from the Crystallography Open Database"}, "values": {"plasma_frequency_eV": 3.9, "rms_fermi_velocity_1e5_m_per_s": 4.29, "resistivity_times_mean_free_path_1e-16_ohm_m2": 15.6, "lowest_plasma_frequency_eV": 3.12, "highest_plasma_frequency_eV": 4.91, "resistivity_times_mean_free_path_along_best_axis_1e-16_ohm_m2": 10.1, "resistivity_times_mean_free_path_along_worst_axis_1e-16_ohm_m2": 24.0, "spin_polarisation_of_current_percent": 14}, "ground_state": {"method": "r²SCAN", "program": "dft", "energy_above_hull_meV_per_atom": 0, "magnetic_order": "ferromagnetic"}, "notes_on_the_results": {"notes": ["The plasma frequency is 4.91 eV along a, 3.43 along b and 3.12 along c, with a root mean square of 3.90.", "The resistivity times λ is 10.1 × 10⁻¹⁶ Ω m² along a, 19.1 along b and 24.0 along c, with a harmonic mean of 15.6.", "The mean plasma frequency is 2.95 eV for the majority spin and 2.56 eV for the minority spin, which add in squares. In these sums the two spins have 0.30 and 0.17 states per eV and atom, with root-mean-square velocities of 4.04 and 4.70 × 10⁵ m/s. With one relaxation time, the current's spin polarisation is 14%, in favour of the majority spin."]}, "run_times": {"this_property": ["r²SCAN single point with band energies, 6 runs (10 atoms, 672 k-points, spin-polarised): from 21 s (bands at 99 k-points) to 32 s (bands at 320 k-points) on 16 vCPUs (AMD EPYC), summing to 2.7 min.", "BoltzTraP2, band interpolation and Boltzmann transport, 3 runs (10 atoms, 10 bands): from 7 s (99 irreducible k-points) to 9 s (636 irreducible k-points) on 4 vCPUs (AMD EPYC), summing to 23 s.", "Together these used 44 vCPU-minutes."]}}